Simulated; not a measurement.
{"formula": "Ca2Ge7O16", "space_group": "P-4b2", "property": "point defect", "of": {"defect": "Sb on Ge's site", "site": ["Ge", "8i", 0.0666, 0.1875, 0.4904]}, "method": {"name": "DD-RSH-CAM supercell at one k-point, with the atoms relaxed from where r²SCAN left them after a search in PBEsol, and corrected for its size, with r²SCAN's changes of energy in a larger supercell of 200 atoms", "program": "Our DFT code for the hybrid's energies, with VASP 6.6.1 for the search and the defect's orbitals, our DFT code for the band gap and the permittivities, and pydefect 0.10.1 for the correction", "known_error": "Seventeen donors' levels were 0.19 eV from measured ones on average, but the six deeper than 0.1 eV were 0.4 off and the worst 1.7; those tests had no larger supercell and no relaxation in the hybrid. Those checks against measurement, and any on this hybrid's levels in the notes, took its energies from VASP, and weren't repeated with our DFT code's, which are used here."}, "notes": ["Only the nearest neighbours are listed, so longer bonds may be left out. An element's sites are numbered in the order in which the structure lists them.", "In our tests on nine oxides of Zn, Cd or main-group metals, DD-RSH-CAM's gap was always wider than the measured one, by 0.7 eV on average. So this gap may be too wide, and levels may lie nearer one edge or both than is given.", "The remaining notes are on the crystal's structure and ground state.", "The gap in r²SCAN is typically 20 to 30% too narrow, by our tests."], "structure": {"cell": {"a": 11.372, "c": 4.651}, "sites": [["Ca", "4g", 0.1648, 0.6648, 0], ["Ge", "2d", 0, 0.5, 0.5], ["Ge", "4g", 0.3664, 0.8664, 0], ["Ge", "8i", 0.0666, 0.1875, 0.4904], ["O", "8i", 0.001, 0.3833, 0.2519], ["O", "8i", 0.0279, 0.2806, 0.7759], ["O", "8i", 0.0678, 0.8598, 0.3387], ["O", "8i", 0.1698, 0.2343, 0.2311]], "relaxed_in": "r²SCAN", "starting_structure": "a measured one from the Crystallography Open Database"}, "values": {"host_band_gap_eV": 7.35, "stable_charges": [1, -1], "transition_levels": [{"charges": "+1/-1", "above_valence_band_eV": 5.37, "below_conduction_band_eV": 1.98}]}, "ground_state": {"method": "r²SCAN", "program": "our DFT code", "energy_above_hull_meV_per_atom": 2, "magnetic_order": "none"}, "notes_on_the_results": {"notes": ["Charges from +1 to −1 were calculated, in a supercell of 100 atoms whose images lie 9.3 Å apart. There, at one mean-value k-point, away from Γ, VASP relaxed 40 defect structures with PBEsol, and then, with r²SCAN, the best at each charge that the defect held. A relaxation stops, often at its first step in the second functional, once it is predicted to gain under 4 meV more in the first or 8 meV in the second, and that gain is counted. One that runs out of steps may have up to 50 meV left. The size correction (after Kumagai and Oba) uses a static permittivity of 9.4 to 9.6 by axis. Each of three sites of Ge had its own search through the charges. The numbers here are for the site Ge3, on which the defect costs least in r²SCAN, to within 0.05 eV, at a charge of −1.", "VASP then relaxed the perfect cell and three of the defect's structures in DD-RSH-CAM, on the same lattice. The perfect cell's atoms moved by up to 0.11 Å, which gained 2.01 eV, and the defect's structures were given the same moves beforehand. The valence-band top is the perfect cell's highest level, moved by r²SCAN's step from its k-point to the true top. The gap of 7.35 eV is DD-RSH-CAM's by our DFT code on r²SCAN's structure, plus the 0.25 eV by which relaxing widened it at the cell's k-point. DD-RSH-CAM's share of exact exchange falls from 100% at short range to 30% at long range, which is the inverse of the crystal's electronic permittivity, and is half way between at 0.3 Å. Our DFT code then relaxed each of VASP's DD-RSH-CAM supercells further, with its own PAW files, starting from VASP's spins, and sought no other spin. The hybrid's structures, energies and forces, the potentials for its size corrections and the perfect cell's moves, gain and levels are all our DFT code's. VASP's runs give only the shapes and heights of the defect's orbitals, which decide whether a state counts, and the atoms' shares of the spin.", "With r²SCAN, VASP also relaxed the states that are stable or nearly so in a larger supercell, of 200 atoms whose images lie 14.7 Å apart, and corrected them likewise. That changed their energies by 0.00 eV at +1, 0.00 eV at 0 and −0.01 eV at −1. DD-RSH-CAM wasn't run in that cell, and its energies at those charges are given the same changes.", "As the Fermi level rises through the gap, the defect's charge goes from +1 to −1. (+1/−1) lies 5.37 eV above the valence-band top and 1.98 eV below the conduction-band bottom. It takes more than one electron at once (negative U), and there the charge 0 lies 0.17 eV higher.", "Counting from the valence-band top, the study from r²SCAN's energies, in HSE06's gap of 5.1 eV, has (+1/−1) at 3.73 eV. That puts (+1/−1) 1.33 eV below HSE06's conduction-band bottom. That study's figures are by VASP.", "At a charge of +1, it has 5 O at 1.85 to 2.09 Å, where Ge had 4 O at 1.72 to 1.75 Å, and lies 0.3 Å off the site. At a charge of −1, it has 4 O at 1.96 to 2.30 Å, where Ge had 4 O at 1.72 to 1.75 Å, and lies 0.3 Å off the site, and one O atom has moved 0.9 Å away from the defect's site.", "The following capture's numbers are only for information, and aren't settled, since one of its two states isn't counted as stable. At a charge of −1 the defect can capture a hole from the valence-band top, which frees 5.20 eV. The atoms then move, and give 1.89 eV to phonons, so the emission peaks at 3.32 eV. Of that relaxation, 0.36 eV is the correction for the cell's size, mostly for the ions' polarisation beyond it. The motion and its forces are only those within the cell. By the forces that set off that motion, the phonons' mean energy is 57 meV, and so the Huang–Rhys factor is 33. That makes the band 0.77 eV wide at half its height in the cold, and 0.86 eV at 300 K. The two states' parabolas cross 1.5 eV up, which is the classical barrier to capture without light. Any error in DD-RSH-CAM's gap passes into these energies. This capture is at the level (0/−1), 5.20 eV above the valence-band top and 2.14 eV below the conduction-band bottom. That isn't among the levels above, since the state at a charge of 0 misses being stable by 0.17 eV where it comes nearest. In that state, with one unpaired electron and 91% of the atoms' spin on one Sb and three O, it has 4 O at 1.91 to 2.01 Å, where Ge had 4 O at 1.72 to 1.75 Å.", "The levels on the other sites are only for information, and are from r²SCAN's energies in the first supercell, counted from HSE06's valence-band top. On Ge2 it costs 0.57 eV less in mid-gap, and has (+1/0) at 4.13 eV; (0/−1) unsettled at 4.46 eV. On Ge1 it costs 0.26 eV more in mid-gap, and has (+1/0) at 4.09 eV; (0/−1) unsettled at 4.93 eV."]}, "run_times": {"this_property": ["Our DFT code, r²SCAN DFPT permittivity and Born charges with their ground state (50 atoms, 16 k-points, further k-points of its own for the field's response): 66 s on 16 vCPUs (AMD EPYC).", "Our DFT code, RPA@r²SCAN dielectric matrix at one q-point with its ground state (50 atoms, 2 k-points, 2,510 empty bands, 100 eV screening cutoff): 2.2 min on 16 vCPUs (AMD EPYC).", "Our DFT code, DD-RSH-CAM single point (50 atoms, 8 k-points): 2.6 min on 16 vCPUs (AMD EPYC).", "Our DFT code, DD-RSH-CAM's screened stand-in single point with band energies (50 atoms, 8 k-points, bands at 3 k-points): 3.9 min on 16 vCPUs (AMD EPYC).", "Our DFT code, r²SCAN single point (50 atoms, 16 k-points): 20 s on 4 vCPUs (AMD EPYC).", "Our DFT code, HSE06 single point with band energies (50 atoms, 8 k-points, bands at 3 k-points): 2.9 min on 16 vCPUs (AMD EPYC).", "Our DFT code, r²SCAN single point with band energies (50 atoms, 32 k-points, bands at 4 k-points): 15 s on 16 vCPUs (AMD EPYC).", "Our DFT code, r²SCAN DFPT Γ-point phonons, permittivity and Born charges with their ground state (50 atoms, 16 k-points, further k-points of its own for the field's response): 3.5 min on 16 vCPUs (AMD EPYC).", "pydefect, finite-size charge corrections, 54 runs: 2 to 7 s each on 4 vCPUs, summing to 3.1 min.", "pydefect, finite-size charge corrections, 3 runs: 3 to 5 s each on 16 vCPUs (AMD EPYC), summing to 11 s.", "Our DFT code, DD-RSH-CAM single point of a supercell, 2 runs (100 atoms, 1 k-point): 1.7 min and 13 min (spin-polarised) on 16 vCPUs (Intel Xeon).", "Our DFT code, DD-RSH-CAM further relaxation of a supercell's atoms, 4 runs (100 atoms, 1 k-point): from 16 min (3 steps) to 40 min (spin-polarised, 4 steps) on 16 vCPUs (Intel Xeon), summing to 99 min.", "Its runs, timed or not, include those on the perfect crystal, and the semilocal search for the defect's structures."]}}